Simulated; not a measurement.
{"formula": "GaSiTe3", "space_group": "C2/m", "property": "effective masses", "method": {"name": "r²SCAN+rVV10 without spin–orbit coupling or phonons, as the bare bands' conductivity masses, averaged over each edge's carriers at 300 K", "program": "The DFT code and BoltzTraP2 26.3.1"}, "notes": ["A carrier's mass is the harmonic mean over directions.", "The distance to the next band is the least at one k-point, among the states within 0.1 eV of the edge.", "Spin–orbit coupling on its heavy atoms can change the masses markedly.", "Coordinates of k are in the reciprocal axes of the conventional cell."], "caution": "Some of these results are doubtful; see the notes after them.", "structure": {"cell": {"a": 15.158, "b": 3.913, "c": 10.508, "beta": 98.85}, "sites": [["Ga", "4i", 0.0742, 0, 0.4666], ["Si", "4i", 0.4118, 0, 0.198], ["Te", "4i", 0.135, 0, 0.9516], ["Te", "4i", 0.3229, 0, 0.3821], ["Te", "4i", 0.4222, 0, 0.7251]], "relaxed_in": "r²SCAN+rVV10", "starting_structure": "a calculated one from the Alexandria database"}, "values": {"electron_mass_mₑ": 0.49, "electron_masses_by_direction_mₑ": {"at 24° from [101]": 0.35, "along b": 0.45, "at 3° from [10−1]": 0.95}, "electron_density_of_states_mass_mₑ": 0.85, "effective_density_of_conduction_states_at_300_K_per_cm3": 2e+19, "conduction_bottom_at": "zone-boundary point k = (0.5, 0.5, 0)", "distance_to_the_next_conduction_band_eV": 0.44, "hole_mass_mₑ": 0.7, "hole_masses_by_direction_mₑ": {"along b": 0.25, "normal to the bc plane": 6.8, "along c": 15}, "hole_density_of_states_mass_mₑ": 2.7, "effective_density_of_valence_states_at_300_K_per_cm3": 1.1e+20, "valence_top_at": "near k = (0.77, 0, 0.27)", "distance_to_the_next_valence_band_eV": 0.01}, "ground_state": {"method": "r²SCAN+rVV10", "program": "dft", "energy_above_hull_meV_per_atom": 102, "magnetic_order": "none"}, "notes_on_the_results": {"notes": ["The gap of these bands, 0.43 eV, is well under HSE06's with spin–orbit coupling, 0.71, so a light band's mass is probably too light.", "The remaining notes are on the crystal's structure and ground state.", "Another structure of this formula, one built by analogy with a form of AlSiTe₃, in space group P-31m, lies 51 meV per atom below the crystal.", "In r²SCAN+rVV10, a gap as narrow as this crystal's is often half the real one, or less."], "on_the_method": {"known_error": "These bands' gap is far from HSE06's, which our tests don't cover, and a light band's mass can then be off by a factor of two or more."}}, "run_times": {"this_property": ["r²SCAN+rVV10 single point with band energies, 6 runs (10 atoms, 80 k-points): from 9 s (bands at 56 k-points) to 22 s (bands at 320 k-points) on 16 vCPUs (AMD EPYC), summing to 88 s.", "r²SCAN+rVV10 single point with band energies (10 atoms, 80 k-points, bands at 1 k-point): 12 s on 4 vCPUs (AMD EPYC).", "BoltzTraP2, band interpolation and Boltzmann transport (10 atoms, 5 bands, 767 irreducible k-points): 38 s on 4 vCPUs (AMD EPYC).", "Together these used 27 vCPU-minutes."]}}